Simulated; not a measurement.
{"formula": "MgZn3", "space_group": "R-3m", "property": "electric field gradients and quadrupole couplings", "method": {"name": "r²SCAN", "program": "dft", "known_error": "In our tests on 74 crystals, 83 quadrupole couplings of various elements lay typically 10% from the measured ones, and within 25% four times in five, though small ones can be far off."}, "notes": ["The gradients are for atoms at rest. Vzz is the tensor's principal value of largest size. A coupling is the size of eQVzz/h, for the isotope's tabulated quadrupole moment Q (Stone, IAEA, INDC(NDS)-0833, 2021). A site's number counts its element's sites in the structure's order."], "caution": "Some of these results are doubtful; see the notes after them.", "structure": {"cell": {"a": 5.127, "c": 25.16}, "sites": [["Mg", "3a", 0, 0, 0], ["Mg", "6c", 0, 0, 0.1425], ["Zn", "3b", 0, 0, 0.5], ["Zn", "6c", 0, 0, 0.3336], ["Zn", "18h", 0.1648, 0.8352, 0.2491]], "relaxed_in": "r²SCAN", "starting_structure": "a calculated one from the Alexandria database"}, "values": {"sites": {"Mg1": {"Vzz_1e21_V_per_m2": 0.72, "asymmetry": 0.0, "isotope": "25Mg", "quadrupole_coupling_size_MHz": 3.49, "highest_NQR_line_MHz": 1.05}, "Mg2": {"Vzz_1e21_V_per_m2": 0.38, "asymmetry": 0.02, "isotope": "25Mg", "quadrupole_coupling_size_MHz": 1.83, "highest_NQR_line_MHz": 0.548}, "Zn1": {"Vzz_1e21_V_per_m2": -2.34, "asymmetry": 0.01, "Vzz_axis": "along c", "isotope": "67Zn", "quadrupole_coupling_size_MHz": 6.9, "highest_NQR_line_MHz": 2.07}, "Zn2": {"Vzz_1e21_V_per_m2": -2.84, "asymmetry": 0.0, "Vzz_axis": "along c", "isotope": "67Zn", "quadrupole_coupling_size_MHz": 8.37, "highest_NQR_line_MHz": 2.51}, "Zn3": {"Vzz_1e21_V_per_m2": -1.39, "asymmetry": 0.82, "isotope": "67Zn", "quadrupole_coupling_size_MHz": 4.09, "highest_NQR_line_MHz": 1.11}}}, "ground_state": {"method": "r²SCAN", "program": "dft", "energy_above_hull_meV_per_atom": 24, "magnetic_order": "none"}, "notes_on_the_results": {"notes": ["At Mg1 and Mg2, a coarser mesh of k-points may change the gradient by up to a quarter, or by 0.04 × 10²¹ V/m² where it is small.", "Where the asymmetry is near 1, Vzz's sign and axis say little.", "The remaining notes are on the crystal's structure and ground state.", "The crystal's relaxation began in space group C2/m with 12 atoms in the primitive cell, and ended within 0.03 Å of the higher symmetry of space group R-3m.", "Learned potentials relaxed some other structures of this formula and put them higher, and DFT didn't calculate them, so one may still be lower."]}, "run_times": {"this_property": ["r²SCAN single point with electric field gradients, 2 runs (12 atoms): 14 s (500 k-points) and 19 s (1,029 k-points) on 16 vCPUs (AMD EPYC)."]}}